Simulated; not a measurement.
{"formula": "Hf3Au2In3", "space_group": "P-62m", "property": "relaxed structure and formation energy", "method": {"name": "r²SCAN", "program": "our DFT code", "known_error": "On alloys and other crystals with few anions or none in our tests, it missed measured formation enthalpies by 0.05 eV per atom and volumes by 1.5% on average. Its competing phases and elements may have used any of our builds. Put on one zero, their energies agreed within 0.13 meV per atom in nine of ten, but about one magnetic run in fifty ended in another state."}, "notes": ["A learned potential took the relaxation's first steps, and DFT finished it. No distortion of lower symmetry was looked for, except any that an order of spins or orbitals brings, so the crystal may be unstable against one.", "The values with spin–orbit coupling rest on a further run, with no atom moved. All the others leave it out. In our tests on six compounds, our DFT code and VASP differed by 0.01 eV per atom on average in the coupling's effect on the formation energy.", "The hull is built from a list of measured and predicted phases of these elements, in the same method. Most of those were relaxed by a learned potential and then loosely by DFT, which in a few left the potential's cell as it was.", "In our tests the cohesive energies of 22 transition metals missed by 0.4 eV per atom on average, and a compound carries its elements' errors in proportion.", "The states at the Fermi level are averaged over about 0.1 eV.", "The formation energy is relative to hcp Hf, fcc Au and tetragonal In.", "Our list of phases has no other structure of this formula, so none was compared."], "values": {"formation_energy_eV_per_atom": -0.388, "energy_above_hull_meV_per_atom": 62, "cohesive_energy_eV_per_atom": 4.53, "band_gap_eV": 0.0, "states_at_fermi_level_per_eV_per_atom": 0.56, "unenhanced_sommerfeld_coefficient_mJ_per_K2_per_mol_of_atoms": 1.31, "density_g_per_cm3": 12.75, "volume_Å3_per_atom": 20.74, "magnetic_order": "none", "formation_energy_with_spin_orbit_eV_per_atom": -0.409, "band_gap_with_spin_orbit_eV": 0.0, "states_at_fermi_level_with_spin_orbit_per_eV_per_atom": 0.55, "dimensions_of_bonding": 3, "is_polar": false, "nearest_neighbours_Å": {"Hf–Au": 2.86, "Au–In": 3.04}, "neighbours": {"Hf": "4 Au at 2.86 Å, 6 In (4 at 3.12 and 2 at 3.27 Å) and 2 Hf at 3.20 Å", "Au": "6 Hf at 2.86 Å, 3 In at 3.04 Å and 2 Au at 3.20 Å", "In": "2 Au at 3.04 Å, 6 Hf (4 at 3.12 and 2 at 3.27 Å) and 4 In (2 at 3.13 and 2 at 3.20 Å)"}, "lowest_mixture_of_other_formulas": [{"formula": "HfAuIn", "space_group": "F-43m", "share_of_atoms": 0.75, "formation_energy_eV_per_atom": -0.514, "structure_is_by_analogy": true}, {"formula": "HfIn", "space_group": "P4/mmm", "share_of_atoms": 0.25, "formation_energy_eV_per_atom": -0.257, "structure_is_by_analogy": true}], "energy_above_that_mixture_meV_per_atom": 62}, "structure": {"cell": {"a": 7.734, "c": 3.203}, "sites": [["Hf", "3f", 0.398, 0, 0], ["Au", "2d", "1/3", "2/3", 0.5], ["In", "3g", 0.7662, 0, 0.5]], "relaxed_in": "r²SCAN", "before_relaxation": {"source": "a calculated one from the Alexandria database", "space_group": "P-62m", "cell": {"a": 7.808, "c": 3.2}, "sites": [["Hf", "3f", 0.3971, 0, 0], ["Au", "2d", "1/3", "2/3", 0.5], ["In", "3g", 0.7665, 0, 0.5]]}}, "notes_on_the_results": {"notes": ["No lower state came from starting with parallel or opposed spins. The first, coarse run had moments, which died in the relaxation."]}, "run_times": {"relaxation_and_ground_state": ["The learned potential PET-MAD, first guess at the structure, which DFT may not use (8 atoms): 12 s on 4 vCPUs (AMD EPYC).", "Our DFT code, r²SCAN single point, 11 runs: from 11 s (8 atoms, 396 k-points, light settings) to 51 s (16 atoms, 150 k-points, spin-polarised, light settings) on 4 vCPUs (AMD EPYC), summing to 4.4 min.", "Our DFT code, r²SCAN single point, 3 runs (16 atoms, spin-polarised, light settings): from 25 s (150 k-points) to 41 s (198 k-points) on 16 vCPUs (AMD EPYC), summing to 99 s.", "Our DFT code, r²SCAN relaxation, 3 runs (8 atoms): from 16 s (784 k-points, 4 steps) to 21 s (300 k-points, spin-polarised, 5 steps) on 16 vCPUs (AMD EPYC), summing to 56 s.", "Our DFT code, r²SCAN single point with band energies (8 atoms, 300 k-points, bands at 144 k-points): 35 s on 4 vCPUs (AMD EPYC).", "Our DFT code, r²SCAN single point with density of states (8 atoms, 144 k-points, 1,152-point k-mesh for the density of states): 26 s on 4 vCPUs (AMD EPYC).", "Our DFT code, r²SCAN+SOC single point with density of states (8 atoms, 144 k-points, 1,152-point k-mesh for the density of states): 26 s on 16 vCPUs (AMD EPYC).", "Together these used 71 vCPU-minutes."]}}